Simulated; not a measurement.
{"formula": "ZnAl2O4", "space_group": "Fd-3m", "property": "point defect", "of": {"defect": "interstitial Zn"}, "method": {"name": "HSE06 supercell at one k-point, with the atoms relaxed from where r²SCAN left them after a search in PBEsol, and corrected for its size, with r²SCAN's changes of energy in a larger supercell of 182 atoms", "program": "VASP 6.6.1, with our DFT code for the band gap and the permittivities, and pydefect 0.10.1 for the correction", "known_error": "This sort of defect wasn't checked systematically, but donors' levels deeper than 0.1 eV were 0.3 eV from measured ones on average, and anion vacancies' 0.5 eV; those tests had no larger supercell and no relaxation in the hybrid."}, "notes": ["Charges from +2 to 0 were calculated, in a supercell of 84 atoms whose images lie 9.9 Å apart. There, at one mean-value k-point, away from Γ, VASP relaxed nine defect structures with PBEsol, and then, with r²SCAN, the best at each charge that the defect held. A relaxation stops, often at its first step in the second functional, once it is predicted to gain under 4 meV more in the first or 8 meV in the second, and that gain is counted. One that runs out of steps may have up to 50 meV left. The size correction (after Kumagai and Oba) uses a static permittivity of 8.6.", "Each charge's spin was chosen at a k-point that splits degenerate levels, and in PBEsol unless another came close there, so a higher one may be the true one. Only its likeliest places were calculated, so a lower one may have been missed. Only the nearest neighbours are listed, so longer bonds may be left out.", "The remaining notes are on the crystal's structure and ground state.", "The gap in r²SCAN is typically 20 to 30% too narrow, by our tests."], "caution": "Some of these results are doubtful; see the notes after them.", "values": {"host_band_gap_eV": 5.99, "stable_charges": [2, 1, 0], "further_charges_may_be_stable": true, "transition_levels": [{"charges": "+2/+1", "above_valence_band_eV": 5.34, "below_conduction_band_eV": 0.64}, {"charges": "+1/0", "above_valence_band_eV": 5.42, "below_conduction_band_eV": 0.57}], "capture_of_a_carrier": {"charge_before": 1, "captures": "hole", "zero_phonon_line_eV": 5.34, "relaxation_energy_eV": 1.28, "mean_phonon_energy_meV": 77, "huang_rhys_factor": 16.6, "classical_barrier_to_nonradiative_capture_eV": 3.23, "emission_peak_if_radiative_eV": 4.07, "emission_width_at_300_K_eV": 0.78}}, "structure": {"origin_choice": 2, "cell": {"a": 8.079}, "sites": [["Zn", "8a", 0.125, 0.125, 0.125], ["Al", "16d", 0.5, 0.5, 0.5], ["O", "32e", 0.2641, 0.2641, 0.2641]], "relaxed_in": "r²SCAN", "starting_structure": "a measured one from the Crystallography Open Database"}, "ground_state": {"method": "r²SCAN", "program": "our DFT code", "energy_above_hull_meV_per_atom": 0, "magnetic_order": "none"}, "notes_on_the_results": {"notes": ["VASP then relaxed the perfect cell and four of the defect's structures in HSE06, on the same lattice. The perfect cell's atoms hardly moved. The valence-band top is the perfect cell's highest level, moved by r²SCAN's step from its k-point to the true top, and the gap of 6.0 eV is HSE06's by our DFT code.", "With r²SCAN, VASP also relaxed the states that are stable or nearly so in a larger supercell, of 182 atoms whose images lie 12.8 Å apart, and corrected them likewise. That changed their energies by +0.11 eV at +2, −0.02 eV at +1 and −0.15 eV at 0. HSE06 wasn't run in that cell, and its energies at those charges are given the same changes. A still larger cell might move a level by up to as much again, either way.", "As the Fermi level rises through the gap, the defect's charge goes from +2 to +1, then 0. (+2/+1) lies 5.34 eV above the valence-band top and 0.64 eV below the conduction-band bottom. (+1/0) lies 5.42 eV above the valence-band top and 0.57 eV below the conduction-band bottom. No negative state was found to be stable in the gap.", "Counting from the valence-band top, the study from r²SCAN's energies, in the same gap, has (+2/+1) at 4.62 eV; (+1/0) not settled. That study's energy at a charge of +1 isn't plain r²SCAN's, whose self-interaction tends to spread a carrier. The trapped electron's energy is taken from its orbital, as calculated in the same structure without that carrier. Not all of that study's levels are settled.", "At a charge of +2, it has 5 O at 1.85 to 2.24 Å, and one Zn atom has moved 1.3 Å away from it. At a charge of +1, with one unpaired electron and 33% of the atoms' spin on one Zn, it has 3 O at 1.85 to 2.13 Å, and one Zn atom has moved 1.3 Å away from it. At a charge of 0, it has 3 O at 1.90 to 2.30 Å and 2 Zn at 2.18 to 2.23 Å, and one Zn atom has moved 0.7 Å away from it.", "The defect's own relaxation in HSE06 gained 0.01 eV at +2, 0.01 eV at +1 and 0.02 eV at 0. With self-interaction taken out, the study in r²SCAN traps an electron 1.37 eV from the conduction-band bottom, at a charge of +1. Methods can differ by half an eV or more on such a carrier, even on one structure.", "At a charge of +1 the defect can capture a hole from the valence-band top, which frees 5.34 eV. The atoms then move, by 1.8 amu^½ Å in mass-weighted distance, and give 1.28 eV to phonons, so the emission peaks at 4.07 eV. Of that relaxation, 0.46 eV is the correction for the cell's size, mostly for the ions' polarisation beyond it. The motion and its forces are only those within the cell. By the forces that set off that motion, the phonons' mean energy is 77 meV, and so the Huang–Rhys factor is 17. That makes the band 0.74 eV wide at half its height in the cold, and 0.78 eV at 300 K. The two states' parabolas cross 3.2 eV up, which is the classical barrier to capture without light. Any error in HSE06's gap passes into these energies. Stiff modes rule the phonons' mean energy, so the Huang–Rhys factor is a lower bound. In our one test, HSE06 put the emission of C in GaN 0.6 eV too low.", "No run was made at a negative charge, since the search stops where PBEsol shows no level of the defect's own for more electrons, so such a state isn't ruled out.", "The charge +1 is stable by only 0.04 eV, which is within this method's error, so it may not be stable at all. HSE06 often makes so wide a gap too narrow, by a few tenths of an eV or, in the widest, by over 2 eV, so levels may lie further from one edge or both than is given, and one just inside the true gap may be missed."]}, "run_times": {"this_property": ["Our DFT code, r²SCAN single point (14 atoms, 4×4×4 k-mesh): 7 s on 4 vCPUs (Intel Xeon Platinum 8488C).", "Our DFT code, HSE06 single point (14 atoms, 4×4×4 k-mesh): 12 s on 16 vCPUs (AMD EPYC).", "Our DFT code, r²SCAN single point with band energies (14 atoms, 5×5×5 k-mesh, bands at 4 k-points): 7 s on 4 vCPUs (AMD EPYC).", "Our DFT code, r²SCAN DFPT Γ-point phonons, permittivity and Born charges with their ground state (14 atoms, 4×4×4 k-mesh, further k-points of its own for the field's response): 27 s on 4 vCPUs (Intel Xeon 6975P-C).", "pydefect, finite-size charge corrections, 21 runs: 2 to 4 s each on 4 vCPUs, summing to 65 s.", "Its runs, timed or not, include those on the perfect crystal, and the semilocal search for the defect's structures."]}}